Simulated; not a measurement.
{"material": "amorphous SiO₂/largely crystalline HfO₂ with an oxide layer of Ra, at 3.6×10¹⁴ cations/cm²", "family": "thinner and thicker dipole layers between amorphous silica and largely crystalline hafnia", "design": {"dopant": "Ra", "codopant": null, "share": 50, "cations": 4}, "added_cations_1e14_per_cm2": {"Ra": 3.63}, "method": "Learned potentials made this structure. NEP89 quenched the two films, and PET-MAD relaxed them, and then, with every mass set to 25 u, melted the middle of the stack at 5000 K, held it at 3200 K for 4.5 ps, cooled it to 1400 K in 9 ps and then to 100 K, and relaxed it. r²SCAN at 500 eV (PAW, Γ point, dipole correction) then relaxed it for up to 12 steps, towards 0.12 eV/Å. Atoms tagged 0 stayed where the potentials put them, and those tagged 2 moved as one body. The undoped stacks' and crystalline oxides' values were calculated beforehand in the DFT code, with the same PAW files. A threshold shift is the vacuum step of a blank, which is the same stack with a layer of HfO₂, less this stack's. The blank's layer has as many cations as this one. What HSE06 adds to the blank is taken from a blank with eight. No cell was tested for whether bonds still join the silica to the hafnia.", "check_against_measurements": "At this dose the method failed its check. With La, Al and Y, mean shifts from the blank were 0.165 V off, where predicting no shift gives 0.166, though the three came out in the measured order. From the stack with no layer, which wasn't the check's zero, they were 0.05 V off. The measured values were interpolated or scaled from other doses, and the other elements and quantities are unchecked at this one. No measured shift was compared for Ra.", "limits": "There is no silicon channel, gate metal or fixed charge, and the layer was put at the interface by hand. The potentials have no explicit long-range electrostatics. PET-MAD's energies favour large dipoles more than r²SCAN's do, so it probably exaggerates differences between layers. The slab's free faces can set its gap. The melt's height is fixed by an assumed volume for each oxide, which the added thickness mostly repeats.", "note": "This is one small glass. Its step scatters from glass to glass by 0.6 to 1.2 V, depending on the layer, so only the mean of many is a prediction. A state's shares are as the DFT code divides it among the atoms, and another division would give other shares.", "zero_of_the_shifts": "The blank only adds HfO₂ to HfO₂, which should shift nothing, yet its vacuum step lies 0.21 ± 0.05 V from that of the stack with no layer, for an unknown cause. So the zero of these shifts is unsure by about that much, and those from the blank were mostly more negative than the measured ones.", "threshold_shift_of_all_cells_V": {"mean": -0.875, "standard_error": 0.082, "cells": 128, "mean_from_the_stack_with_no_layer": -0.662}, "r2SCAN": {"vacuum_step_hafnia_less_silica_eV": 0.15, "slab_gap_eV": 3.708, "highest_filled_state_shares": {"O": 0.93, "Si": 0.0, "Hf": 0.04, "Ra": 0.03}, "lowest_empty_state_shares": {"O": 0.66, "Si": 0.18, "Hf": 0.08, "Ra": 0.09}, "threshold_shift_V": -1.811, "largest_force_left_eV_per_angstrom": 1.757, "dopants": {"Ra": {"effective_coordination_number": 5.48, "oxygen_bond_angstrom": 2.779, "share_of_its_oxygens_on_Si": 0.65, "share_of_its_oxygens_on_Hf": 0.43}}, "Si_O_Si_bridges": 45, "oxygens_on_one_Si": 6, "O_O_bonds": 0}, "structure_from_the_learned_potentials": {"cell_angstrom": [10.5, 10.5, 28.0], "elements": "O Si O O O O Si O O O Si O O O Si O O Si O Si O Si O O O Si O Si Si O Si Si O O O O Si O O O O O Si O O O O O Si Si Si Si O O O O O O O O Si O O Si Si Si O O Si O Si O O Hf O Hf Hf Hf Hf O Hf O Hf Hf O O Hf O Hf O Hf O Hf O O Hf O O O Hf O Hf O O O O O O O O O O Hf O O O O O O O O O O O Hf Hf Hf O Hf O O Hf O O O O Hf O Hf O Hf O O O O Ra Ra O O Ra O Ra", "tags": "01010000100110100100010101110100001000111101111011010101101111101001001111221122122112121211222211111221222112212122211112221221111212111222212111111111", "positions_angstrom": [[2.121, 7.28, 5.057], [6.616, 9.575, 9.416], [10.264, 1.556, 7.792], [4.612, 3.874, 13.333], [2.691, 8.242, 7.547], [8.355, 8.876, 6.612], [4.831, 10.38, 5.941], [0.05, 10.174, 5.832], [6.227, 3.18, 9.572], [6.27, 8.581, 8.18], [0.687, 0.964, 6.569], [2.294, 9.237, 11.751], [1.497, 2.392, 9.638], [10.127, 7.461, 5.428], [1.217, 8.161, 11.243], [0.096, 8.623, 7.844], [5.405, 4.219, 6.207], [6.041, 4.78, 9.644], [1.073, 3.748, 7.397], [0.381, 2.865, 8.552], [3.674, 9.359, 5.363], [9.479, 3.197, 11.074], [3.021, 3.514, 5.534], [8.019, 7.191, 11.712], [0.8, 4.905, 5.074], [4.213, 4.375, 11.885], [0.855, 7.22, 19.154], [2.746, 10.438, 12.736], [0.868, 6.426, 5.641], [5.401, 5.179, 11.087], [1.425, 3.586, 5.822], [3.498, 0.993, 8.164], [4.831, 1.484, 5.467], [4.603, 10.494, 7.534], [6.76, 0.674, 9.116], [6.742, 6.724, 6.45], [9.913, 8.779, 6.382], [4.023, 2.496, 7.766], [3.465, 0.827, 9.751], [3.695, 3.258, 10.826], [5.992, 1.305, 11.546], [7.483, 5.482, 9.563], [6.857, 8.356, 6.694], [3.186, 7.09, 14.094], [6.808, 9.571, 13.05], [1.084, 7.042, 12.434], [10.272, 8.937, 11.38], [1.055, 6.288, 7.26], [2.225, 6.123, 13.243], [8.474, 5.917, 10.716], [1.317, 7.613, 8.15], [8.976, 8.213, 10.766], [0.813, 2.128, 5.419], [9.572, 6.868, 9.98], [2.126, 0.716, 7.311], [4.347, 10.3, 12.889], [2.393, 1.381, 12.038], [6.137, 9.443, 5.698], [8.299, 2.116, 10.841], [1.574, 7.595, 9.769], [5.78, 10.266, 12.083], [10.465, 2.848, 12.238], [1.352, 5.176, 14.254], [5.452, 5.758, 6.821], [6.821, 1.835, 10.255], [3.242, 7.932, 6.029], [4.287, 6.706, 6.214], [5.619, 9.367, 10.678], [4.372, 2.923, 6.223], [5.309, 5.519, 8.427], [2.723, 2.014, 10.59], [9.863, 3.649, 9.526], [5.998, 4.527, 17.264], [7.749, 5.798, 17.256], [2.583, 3.365, 20.921], [4.333, 4.779, 21.407], [4.305, 5.796, 17.663], [9.541, 3.178, 18.778], [4.332, 10.027, 21.421], [6.087, 5.891, 21.127], [6.086, 8.341, 18.754], [9.582, 3.362, 20.925], [0.832, 4.777, 21.407], [2.575, 8.365, 18.838], [6.079, 9.754, 17.293], [2.582, 0.639, 21.125], [9.606, 8.333, 18.76], [4.332, 8.653, 22.893], [0.815, 0.567, 17.718], [7.829, 3.404, 22.88], [4.361, 0.529, 17.688], [8.802, 4.646, 11.644], [9.584, 2.111, 22.509], [2.582, 8.613, 20.937], [4.329, 3.407, 22.878], [0.834, 10.025, 21.421], [0.832, 2.005, 19.072], [7.842, 5.922, 15.339], [2.597, 4.466, 17.266], [0.858, 5.781, 17.709], [9.633, 9.768, 17.274], [7.835, 4.777, 21.411], [0.832, 6.211, 22.938], [7.845, 9.754, 19.237], [4.333, 0.968, 22.938], [6.08, 3.367, 20.923], [6.08, 8.615, 20.938], [0.839, 4.487, 19.262], [9.863, 7.042, 17.128], [0.833, 0.967, 22.939], [0.836, 3.406, 22.878], [6.079, 1.702, 17.228], [2.583, 7.358, 22.517], [4.316, 4.511, 19.249], [7.838, 6.211, 22.941], [9.582, 0.634, 21.13], [6.085, 0.64, 21.127], [2.528, 9.738, 17.3], [2.592, 1.703, 17.195], [7.834, 1.967, 19.057], [0.829, 9.765, 19.263], [9.584, 5.889, 21.123], [9.581, 8.611, 20.936], [4.333, 6.212, 22.937], [6.113, 3.17, 18.772], [7.831, 10.025, 21.423], [6.083, 2.115, 22.508], [5.893, 7.018, 17.124], [2.597, 3.121, 18.809], [7.838, 4.482, 19.154], [4.321, 9.76, 19.245], [2.584, 2.116, 22.507], [2.543, 6.974, 17.234], [2.582, 5.892, 21.122], [2.946, 5.387, 12.001], [4.335, 1.988, 19.053], [7.829, 0.536, 17.681], [7.833, 0.966, 22.943], [9.584, 7.358, 22.517], [0.833, 8.653, 22.893], [6.085, 7.36, 22.518], [4.315, 7.23, 19.088], [7.828, 8.651, 22.894], [7.845, 7.267, 18.761], [2.08, 0.034, 14.189], [6.004, 7.328, 13.933], [9.456, 4.171, 14.306], [9.661, 4.514, 17.238], [8.13, 9.211, 9.894], [1.103, 8.402, 15.091], [9.583, 1.735, 17.199], [2.72, 2.844, 14.584]]}, "structure_after_r2SCAN": {"cell_angstrom": [10.5, 10.5, 28.0], "elements": "O Si O O O O Si O O O Si O O O Si O O Si O Si O Si O O O Si O Si Si O Si Si O O O O Si O O O O O Si O O O O O Si Si Si Si O O O O O O O O Si O O Si Si Si O O Si O Si O O Hf O Hf Hf Hf Hf O Hf O Hf Hf O O Hf O Hf O Hf O Hf O O Hf O O O Hf O Hf O O O O O O O O O O Hf O O O O O O O O O O O Hf Hf Hf O Hf O O Hf O O O O Hf O Hf O Hf O O O O Ra Ra O O Ra O Ra", "tags": "01010000100110100100010101110100001000111101111011010101101111101001001111221122122112121211222211111221222112212122211112221221111212111222212111111111", "positions_angstrom": [[2.121, 7.28, 5.057], [6.624, 9.65, 9.396], [10.264, 1.556, 7.792], [4.531, 3.92, 13.316], [2.691, 8.242, 7.547], [8.355, 8.876, 6.612], [4.831, 10.38, 5.941], [0.05, 10.174, 5.832], [5.788, 3.3, 9.803], [6.27, 8.581, 8.18], [0.687, 0.964, 6.569], [2.586, 8.738, 11.669], [1.449, 2.253, 9.595], [10.127, 7.461, 5.428], [1.286, 7.952, 11.166], [0.096, 8.623, 7.844], [5.405, 4.219, 6.207], [5.517, 4.899, 9.862], [1.073, 3.748, 7.397], [0.381, 2.865, 8.552], [3.674, 9.359, 5.363], [9.396, 3.333, 11.078], [3.021, 3.514, 5.534], [8.256, 7.513, 11.74], [0.8, 4.905, 5.074], [3.615, 4.279, 12.054], [-0.39, 6.962, 18.151], [2.711, 10.026, 12.68], [0.868, 6.426, 5.641], [4.33, 5.303, 10.913], [1.425, 3.586, 5.822], [3.498, 0.993, 8.164], [4.831, 1.484, 5.467], [4.603, 10.494, 7.534], [6.598, 0.784, 9.17], [6.742, 6.724, 6.45], [9.913, 8.779, 6.382], [4.023, 2.496, 7.766], [3.491, 0.746, 9.734], [3.339, 2.896, 11.224], [5.963, 1.349, 11.643], [6.834, 5.694, 10.413], [6.857, 8.356, 6.694], [2.678, 6.378, 14.347], [6.866, 9.828, 13.273], [0.839, 6.979, 12.376], [10.456, 8.913, 10.977], [1.055, 6.288, 7.26], [1.441, 5.898, 13.487], [8.309, 6.095, 10.874], [1.317, 7.613, 8.15], [9.069, 8.283, 10.452], [0.813, 2.128, 5.419], [9.184, 6.846, 9.672], [2.126, 0.716, 7.311], [4.322, 10.225, 12.773], [2.023, 0.753, 11.819], [6.137, 9.443, 5.698], [8.018, 2.486, 10.784], [1.544, 7.299, 9.712], [5.824, 10.291, 12.165], [10.16, 2.656, 12.247], [0.196, 5.486, 14.397], [5.452, 5.758, 6.821], [6.588, 1.98, 10.279], [3.242, 7.932, 6.029], [4.287, 6.706, 6.214], [5.819, 9.355, 10.775], [4.372, 2.923, 6.223], [5.309, 5.519, 8.427], [2.518, 1.692, 10.63], [9.901, 3.667, 9.537], [4.928, 4.287, 16.316], [6.666, 5.573, 16.422], [1.395, 3.139, 19.965], [3.145, 4.553, 20.45], [3.171, 5.642, 16.508], [8.365, 2.961, 17.811], [3.145, 9.801, 20.464], [4.9, 5.665, 20.17], [4.929, 8.119, 17.814], [8.394, 3.136, 19.969], [-0.355, 4.551, 20.45], [1.356, 8.049, 17.903], [4.887, 9.473, 16.284], [1.395, 0.413, 20.168], [8.431, 8.087, 17.853], [3.144, 8.427, 21.936], [-0.399, 0.343, 16.87], [6.641, 3.178, 21.923], [3.108, 0.192, 16.64], [8.95, 4.838, 11.626], [8.396, 1.885, 21.552], [1.394, 8.387, 19.98], [3.142, 3.181, 21.921], [-0.354, 9.799, 20.464], [-0.394, 1.788, 18.191], [6.813, 5.666, 14.411], [1.54, 4.16, 16.263], [-0.32, 5.53, 16.509], [8.417, 9.53, 16.34], [6.647, 4.551, 20.454], [-0.355, 5.985, 21.981], [6.618, 9.555, 18.287], [3.146, 0.742, 21.981], [4.892, 3.141, 19.966], [4.893, 8.389, 19.981], [-0.323, 4.276, 18.193], [8.61, 6.838, 16.15], [-0.354, 0.741, 21.982], [-0.352, 3.18, 21.921], [4.885, 1.449, 16.175], [1.396, 7.132, 21.56], [3.152, 4.295, 18.261], [6.651, 5.985, 21.984], [8.395, 0.408, 20.173], [4.897, 0.414, 20.17], [1.237, 9.492, 16.516], [1.302, 1.441, 16.298], [6.626, 1.762, 18.039], [-0.452, 9.513, 18.387], [8.396, 5.663, 20.166], [8.393, 8.385, 19.979], [3.145, 5.986, 21.98], [4.881, 2.932, 17.784], [6.644, 9.799, 20.466], [4.896, 1.889, 21.551], [4.919, 6.788, 16.2], [1.431, 2.933, 17.847], [6.687, 4.281, 18.244], [3.183, 9.544, 18.283], [1.396, 1.89, 21.55], [1.332, 6.689, 16.422], [1.394, 5.666, 20.165], [2.069, 4.757, 12.449], [3.145, 1.736, 17.972], [6.599, 0.3, 16.684], [6.646, 0.74, 21.986], [8.397, 7.132, 21.56], [-0.354, 8.427, 21.936], [4.897, 7.134, 21.562], [3.186, 7.016, 18.026], [6.641, 8.425, 21.937], [6.7, 7.021, 17.948], [2.054, -0.523, 14.115], [5.053, 7.304, 13.609], [7.134, 3.188, 13.801], [8.413, 4.225, 16.238], [8.213, 9.382, 9.714], [-1.366, 8.503, 14.002], [8.389, 1.493, 16.193], [1.686, 2.588, 13.953]]}, "run_times": ["melt and quench of 2 cells with the learned potential PET-MAD, 64 runs (152 atoms): 1,861 to 4,522 s each on 4 vCPUs (AMD EPYC, Intel Xeon).", "r²SCAN relaxation, 128 runs (152 atoms): 225 to 1,373 s each on 16 vCPUs (AMD EPYC, Intel Xeon).", "HSE06 single point, 4 runs (152 atoms): 377 to 443 s each on 16 vCPUs (AMD EPYC)."]}